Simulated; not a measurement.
{"formula": "Ni3As2", "space_group": "Ibam", "property": "orbital make-up of the electronic states", "method": {"name": "r²SCAN, with Löwdin's projections of the states", "program": "our DFT code", "known_error": "In our tests on 61 crystals, our DFT code and VASP agreed within 0.05 eV on a centre and 1 point on a share nine times in ten, but another choice of orbitals often changes a share by 10 to 60% of itself, and typically moves a centre by 0.1 eV, or by 0.3 for an early metal's d and 0.7 for a metal's p."}, "notes": ["Our DFT code projects the states on free atoms' orbitals, made orthogonal by Löwdin's method, and our own script averages over energy, so counts and shares are approximate.", "A shell's centre is the mean energy of the middle 80% of its filled states, over all its element's atoms, and its marks are the means around their 10% and 90% points. Its count includes its share of the bonds, so a formally empty shell has one too.", "Energies are from the Fermi level, and states are counted down to −12 eV, or −17 for As 4s and As 4p. A shell may have gaps between its marks, so its centre is a mean and needn't be a level. Weight in a distant band can pull a mark far out, and the centre too.", "Densities of states are of both spins, and are converged to about 5%, except beside narrow peaks and in dips. Those at the Fermi level are averaged over about 0.1 eV, so beside a steep edge they take in its tail.", "The rest of the states lies in shells that aren't named, such as most elements' outer s, or in no orbital, as between the atoms. Most metals' empty p shells aren't projected on, so their neighbours' counts and shares take in part of that weight."], "values": {"filled_shells": {"Ni 3d": {"electrons_per_atom": 8.9, "centre_eV": -2.12, "lower_mark_eV": -4.1, "upper_mark_eV": -0.9}, "As 4s": {"electrons_per_atom": 1.7, "centre_eV": -11.7, "lower_mark_eV": -13.3, "upper_mark_eV": -5.2}, "As 4p": {"electrons_per_atom": 3.6, "centre_eV": -4.46, "lower_mark_eV": -6.8, "upper_mark_eV": -1.3}}, "states_at_the_fermi_level_per_eV_per_atom": 0.45, "mean_states_per_eV_per_atom_in_ranges_from_the_fermi_level": {"−1.5 to 0 eV": 1.22, "−0.3 to 0 eV": 0.52, "0 to 0.3 eV": 0.34, "0 to 1.5 eV": 0.44}, "shares_at_the_fermi_level_percent": {"Ni 3d": 61, "As 4p": 28, "As 4s": 4, "the rest": 8}, "states_at_the_fermi_level_per_eV_per_atom_of_its_element": {"Ni 3d": 0.46, "As 4s": 0.043, "As 4p": 0.32}}, "structure": {"cell": {"a": 5.825, "b": 9.691, "c": 4.678}, "sites": [["Ni", "4a", 0, 0, 0.25], ["Ni", "8j", 0.1343, 0.3936, 0], ["As", "8j", 0.2428, 0.1492, 0]], "relaxed_in": "r²SCAN", "starting_structure": "a calculated one from the Alexandria database"}, "ground_state": {"method": "r²SCAN", "program": "our DFT code", "energy_above_hull_meV_per_atom": 30, "magnetic_order": "none"}, "notes_on_the_results": {"notes": ["Within 1.5 eV of the Fermi level the density of states, per eV and atom and averaged over about 0.1 eV, is highest (3.36) at the lower end of that range. Within 1.5 eV of the Fermi level it is lowest (0.28) at +0.30 eV.", "The remaining notes are on the crystal's structure and ground state.", "An estimate puts this formula's other structure higher. It rests on a stored DFT result in our DFT code's r²SCAN."]}, "run_times": {"this_property": ["Our DFT code, r²SCAN single point with density of states (10 atoms, 9×9×9 k-mesh, 16×16×16 k-mesh for the density of states): 62 s on 16 vCPUs (Intel Xeon)."]}}